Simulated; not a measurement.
{"material": "amorphous SiO₂/largely crystalline HfO₂ with an oxide layer of 75% Ba and 25% Pb", "family": "dipole layers between amorphous silica and largely crystalline hafnia", "design": {"dopant": "Pb", "codopant": "Ba", "share": 75}, "added_cations_1e14_per_cm2": {"Ba": 5.44, "Pb": 1.81}, "method": "Learned potentials made this structure. NEP89 quenched the two films, and PET-MAD relaxed them, and then, with every mass set to 25 u, melted the middle of the stack at 5000 K, held it at 3200 K for 4.5 ps, cooled it to 1400 K in 9 ps and then to 100 K, and relaxed it. r²SCAN at 500 eV (PAW, Γ point, dipole correction) then relaxed it for up to 12 steps, towards 0.12 eV/Å. Atoms tagged 0 stayed where the potentials put them, and those tagged 2 moved as one body. The undoped stacks' and crystalline oxides' values were calculated beforehand in the DFT code, with the same PAW files. A threshold shift is the vacuum step of a blank, which is the same stack with a layer of HfO₂, less this stack's.", "check_against_measurements": "This method missed its check: for six elements, differences between mean shifts were 0.32 V off, where 0.25 was allowed and predicting no change gives 0.44. That supports a large change's direction, and not its size. The other quantities are unchecked. No measured shift was compared for Ba. No measured shift was compared for Pb.", "limits": "There is no silicon channel, gate metal or fixed charge, and the layer was put at the interface by hand. The potentials have no explicit long-range electrostatics. PET-MAD's energies favour large dipoles more than r²SCAN's do, so it probably exaggerates differences between layers. The slab's free faces can set its gap. The melt's height is fixed by an assumed volume for each oxide, which the added thickness mostly repeats.", "note": "This is one small glass. Its step scatters from glass to glass by 0.6 to 1.2 V, depending on the layer, so only the mean of many is a prediction. A state's shares are as the DFT code divides it among the atoms, and another division would give other shares.", "zero_of_the_shifts": "The blank only adds HfO₂ to HfO₂, which should shift nothing, yet its vacuum step lies 0.26 ± 0.05 V from that of the stack with no layer, for an unknown cause. So the zero of these shifts is unsure by about that much, and those from the blank were mostly more negative than the measured ones.", "threshold_shift_of_all_cells_V": {"mean": -1.368, "standard_error": 0.085, "cells": 128, "mean_from_the_stack_with_no_layer": -1.103}, "r2SCAN": {"vacuum_step_hafnia_less_silica_eV": -0.445, "slab_gap_eV": 3.052, "highest_filled_state_shares": {"Si": 0.02, "O": 0.73, "Hf": 0.02, "Ba": 0.01, "Pb": 0.22}, "lowest_empty_state_shares": {"Si": 0.0, "O": 0.39, "Hf": 0.14, "Ba": 0.03, "Pb": 0.44}, "threshold_shift_V": -0.821, "largest_force_left_eV_per_angstrom": 0.092, "dopants": {"Ba": {"effective_coordination_number": 5.59, "oxygen_bond_angstrom": 2.712, "share_of_its_oxygens_on_Si": 0.65, "share_of_its_oxygens_on_Hf": 0.38}, "Pb": {"effective_coordination_number": 3.27, "oxygen_bond_angstrom": 2.34, "share_of_its_oxygens_on_Si": 0.43, "share_of_its_oxygens_on_Hf": 0.57}}, "Si_O_Si_bridges": 42, "oxygens_on_one_Si": 12, "O_O_bonds": 0}, "structure_from_the_learned_potentials": {"cell_angstrom": [10.5, 10.5, 30.0], "elements": "Si O Si O O O O O O Si O O Si O O O Si O O O Si O O O Si O O O O O Si O Si Si Si Si Si Si O O O O O Si Si O O O Si O O Si O Si Si O O Si O Si O O O O Si O O O O O Si O O O O Hf O O O O Hf O O Hf O Hf Hf O O O O O Hf O Hf O Hf O Hf Hf Hf O Hf O Hf O Hf O Hf O O Hf O O Hf O Hf O O O O O O Hf Hf Hf Hf O O O O Hf O O O O O O O O O Hf O O Ba O O Ba O Ba O O Ba Pb O Ba Ba O Pb O", "tags": "1101011001111011100000001111101011110001110010010010100110011011100100011222211212221212111121121112121222112221121122111211122112222222111122121111111111111111", "positions_angstrom": [[10.493, 6.453, 13.399], [10.184, 2.744, 11.884], [9.562, 9.841, 6.643], [0.209, 6.633, 11.793], [8.583, 8.67, 6.035], [2.354, 3.407, 12.332], [1.373, 6.082, 14.086], [3.155, 3.699, 8.198], [9.185, 4.072, 5.938], [4.689, 6.751, 10.718], [2.384, 9.86, 10.498], [0.176, 9.247, 11.58], [7.399, 8.02, 9.932], [2.905, 9.26, 7.93], [3.958, 8.005, 9.941], [5.74, 3.186, 10.146], [2.548, 8.628, 9.451], [1.441, 1.63, 7.633], [7.373, 2.01, 6.117], [2.531, 6.176, 7.648], [7.741, 3.559, 6.569], [5.068, 5.57, 7.927], [2.299, 7.861, 5.707], [6.284, 1.317, 8.389], [1.61, 9.927, 11.998], [1.474, 2.712, 9.926], [8.971, 7.69, 10.196], [2.868, 5.774, 16.662], [8.343, 0.725, 12.35], [8.574, 0.166, 7.66], [6.945, 10.291, 12.173], [7.752, 3.458, 8.224], [6.794, 9.326, 15.128], [6.945, 2.606, 9.323], [8.252, 4.138, 13.967], [8.653, 2.209, 11.743], [7.122, 0.737, 7.132], [2.515, 6.272, 6.03], [0.587, 4.054, 7.653], [2.374, 9.378, 13.266], [7.805, 3.328, 12.57], [3.783, 5.513, 10.051], [2.121, 0.061, 5.729], [1.067, 1.28, 6.064], [9.406, 7.864, 15.611], [4.037, 5.784, 5.553], [10.129, 0.573, 5.73], [1.168, 7.779, 9.624], [3.575, 5.255, 8.482], [0.416, 9.106, 7.154], [9.404, 5.234, 13.553], [7.108, 8.424, 6.734], [7.78, 8.054, 15.673], [5.492, 5.781, 6.367], [1.964, 9.177, 6.604], [7.051, 9.39, 10.757], [5.678, 0.752, 12.059], [1.657, 3.068, 8.37], [7.347, 8.009, 8.293], [1.279, 2.552, 11.551], [6.29, 6.895, 10.346], [6.373, 9.893, 6.574], [4.576, 6.495, 12.268], [1.492, 1.034, 12.086], [10.468, 7.847, 10.78], [0.985, 2.749, 5.355], [1.237, 5.369, 5.482], [8.19, 2.092, 10.215], [6.233, 7.219, 6.101], [6.572, 4.59, 6.041], [0.334, 4.105, 6.052], [6.899, 4.727, 14.569], [8.998, 3.118, 14.99], [2.33, 8.183, 22.824], [0.567, 3.249, 24.639], [4.079, 7.069, 23.111], [5.824, 5.663, 22.625], [9.856, 7.835, 14.043], [1.21, 9.474, 20.395], [7.583, 0.442, 24.576], [5.667, 8.465, 20.416], [4.075, 3.253, 24.638], [0.573, 0.44, 24.582], [4.072, 1.818, 23.113], [9.955, 6.452, 16.214], [0.579, 7.066, 23.118], [9.326, 6.562, 20.443], [7.57, 3.252, 24.635], [7.688, 4.724, 20.295], [9.776, 5.994, 18.685], [1.664, 7.923, 18.266], [2.314, 5.685, 19.379], [9.321, 4.402, 24.212], [0.666, 7.082, 21.072], [0.303, 9.456, 18.358], [2.317, 0.406, 22.627], [8.835, 10.321, 20.543], [4.179, 4.297, 20.944], [2.386, 7.776, 20.181], [2.321, 4.401, 24.212], [0.988, 6.059, 17.532], [5.822, 2.934, 22.817], [0.588, 2.224, 18.077], [4.071, 5.693, 24.579], [0.569, 1.816, 23.11], [4.085, 8.501, 24.639], [5.668, 5.405, 20.271], [9.297, 3.075, 18.549], [5.824, 4.403, 24.206], [7.578, 8.502, 24.637], [5.829, 8.186, 22.816], [3.422, 4.147, 17.671], [9.378, 8.566, 19.654], [9.322, 5.662, 22.632], [2.217, 4.206, 20.751], [5.286, 4.414, 18.492], [9.332, 9.654, 24.208], [9.332, 8.184, 22.824], [0.609, 1.52, 16.306], [0.669, 1.817, 20.956], [3.838, 9.399, 20.057], [0.583, 8.499, 24.645], [1.105, 4.065, 17.361], [2.344, 0.646, 20.375], [9.131, 3.353, 20.449], [7.574, 1.818, 23.106], [5.832, 9.651, 24.208], [6.94, 9.984, 20.045], [0.175, 4.508, 20.79], [5.826, 0.409, 22.625], [7.57, 5.694, 24.584], [7.578, 7.069, 23.112], [4.075, 0.442, 24.581], [2.32, 2.93, 22.827], [9.327, 0.409, 22.621], [2.315, 5.658, 22.629], [5.24, 9.14, 15.489], [4.183, 7.033, 21.045], [4.029, 1.538, 21.023], [5.788, 7.086, 19.081], [0.573, 5.691, 24.589], [2.33, 9.652, 24.213], [7.866, 1.761, 20.96], [9.321, 2.936, 22.819], [4.261, 1.046, 10.059], [3.606, 2.843, 16.283], [7.406, 0.203, 15.72], [3.336, 0.39, 15.804], [9.688, 0.572, 18.958], [7.727, 4.943, 17.097], [1.804, 0.428, 18.377], [7.433, 7.248, 21.06], [3.603, 7.323, 14.404], [9.356, 0.789, 14.868], [6.985, 9.301, 13.462], [5.111, 3.889, 12.597], [1.192, 3.654, 14.703], [2.408, 2.865, 19.188], [5.823, 1.608, 19.716], [10.135, 9.037, 16.502]]}, "structure_after_r2SCAN": {"cell_angstrom": [10.5, 10.5, 30.0], "elements": "Si O Si O O O O O O Si O O Si O O O Si O O O Si O O O Si O O O O O Si O Si Si Si Si Si Si O O O O O Si Si O O O Si O O Si O Si Si O O Si O Si O O O O Si O O O O O Si O O O O Hf O O O O Hf O O Hf O Hf Hf O O O O O Hf O Hf O Hf O Hf Hf Hf O Hf O Hf O Hf O Hf O O Hf O O Hf O Hf O O O O O O Hf Hf Hf Hf O O O O Hf O O O O O O O O O Hf O O Ba O O Ba O Ba O O Ba Pb O Ba Ba O Pb O", "tags": "1101011001111011100000001111101011110001110010010010100110011011100100011222211212221212111121121112121222112221121122111211122112222222111122121111111111111111", "positions_angstrom": [[10.326, 6.439, 13.359], [10.142, 2.529, 11.904], [9.562, 9.841, 6.643], [0.184, 6.671, 11.781], [8.583, 8.67, 6.035], [2.213, 3.477, 12.346], [1.157, 6.102, 14.152], [3.155, 3.699, 8.198], [9.185, 4.072, 5.938], [4.72, 6.685, 10.689], [2.573, 9.698, 10.597], [0.223, 9.304, 11.52], [7.382, 7.993, 9.926], [2.905, 9.26, 7.93], [4.02, 7.865, 9.771], [5.725, 3.205, 10.101], [2.603, 8.56, 9.439], [1.441, 1.63, 7.633], [7.373, 2.01, 6.117], [2.531, 6.176, 7.648], [7.741, 3.559, 6.569], [5.068, 5.57, 7.927], [2.299, 7.861, 5.707], [6.284, 1.317, 8.389], [1.672, 9.907, 11.999], [1.43, 2.737, 9.918], [8.971, 7.762, 10.191], [2.554, 5.594, 16.615], [8.183, 0.636, 12.293], [8.574, 0.166, 7.66], [6.753, 10.27, 12.088], [7.752, 3.458, 8.224], [6.498, 9.331, 15.057], [6.936, 2.599, 9.313], [8.128, 4.107, 13.868], [8.581, 2.104, 11.712], [7.122, 0.737, 7.132], [2.515, 6.272, 6.03], [0.587, 4.054, 7.653], [2.272, 9.376, 13.357], [7.734, 3.25, 12.488], [3.797, 5.428, 10.06], [2.121, 0.061, 5.729], [1.067, 1.28, 6.064], [9.084, 7.787, 15.517], [4.037, 5.784, 5.553], [10.129, 0.573, 5.73], [1.181, 7.781, 9.606], [3.575, 5.255, 8.482], [0.416, 9.106, 7.154], [9.286, 5.169, 13.398], [7.108, 8.424, 6.734], [7.475, 8.049, 15.556], [5.492, 5.781, 6.367], [1.964, 9.177, 6.604], [6.928, 9.347, 10.708], [5.541, 0.782, 11.878], [1.657, 3.068, 8.37], [7.347, 8.009, 8.293], [1.242, 2.53, 11.542], [6.33, 6.811, 10.344], [6.373, 9.893, 6.574], [4.532, 6.497, 12.24], [1.684, 1.026, 11.96], [10.476, 7.884, 10.76], [0.985, 2.749, 5.355], [1.237, 5.369, 5.482], [8.183, 2.035, 10.167], [6.233, 7.219, 6.101], [6.572, 4.59, 6.041], [0.334, 4.105, 6.052], [6.753, 4.701, 14.416], [8.822, 3.101, 14.935], [1.934, 7.946, 22.731], [0.171, 3.013, 24.546], [3.683, 6.833, 23.017], [5.428, 5.426, 22.532], [9.567, 7.773, 13.954], [0.806, 9.251, 20.325], [7.187, 0.206, 24.482], [5.262, 8.25, 20.315], [3.679, 3.017, 24.544], [0.177, 0.204, 24.488], [3.676, 1.582, 23.019], [9.592, 6.37, 16.138], [0.183, 6.83, 23.024], [8.931, 6.31, 20.332], [7.175, 3.016, 24.542], [7.355, 4.51, 20.198], [9.418, 5.767, 18.577], [1.279, 7.728, 18.195], [1.92, 5.484, 19.315], [8.925, 4.166, 24.119], [0.258, 6.85, 20.982], [-0.085, 9.254, 18.306], [1.921, 0.17, 22.534], [8.415, 10.081, 20.45], [3.8, 4.103, 20.825], [1.984, 7.544, 20.116], [1.925, 4.165, 24.119], [0.636, 5.887, 17.446], [5.427, 2.697, 22.724], [0.257, 2.05, 18.001], [3.675, 5.457, 24.485], [0.173, 1.579, 23.017], [3.689, 8.265, 24.546], [5.318, 5.204, 20.183], [8.946, 2.858, 18.452], [5.428, 4.167, 24.113], [7.182, 8.266, 24.544], [5.433, 7.95, 22.722], [3.089, 3.966, 17.625], [8.973, 8.338, 19.565], [8.926, 5.426, 22.538], [1.838, 3.978, 20.676], [4.97, 4.187, 18.424], [8.936, 9.418, 24.115], [8.936, 7.947, 22.73], [0.335, 1.412, 16.211], [0.296, 1.615, 20.864], [3.417, 9.174, 19.983], [0.188, 8.262, 24.551], [0.773, 3.898, 17.312], [1.967, 0.402, 20.298], [8.769, 3.104, 20.358], [7.178, 1.582, 23.013], [5.436, 9.415, 24.114], [6.526, 9.765, 19.935], [-0.215, 4.29, 20.692], [5.43, 0.173, 22.532], [7.174, 5.458, 24.491], [7.183, 6.833, 23.018], [3.679, 0.206, 24.487], [1.924, 2.694, 22.734], [8.931, 0.172, 22.527], [1.919, 5.421, 22.536], [4.959, 9.112, 15.451], [3.796, 6.808, 20.956], [3.641, 1.324, 20.937], [5.369, 6.879, 18.975], [0.177, 5.454, 24.496], [1.934, 9.415, 24.119], [7.46, 1.542, 20.873], [8.925, 2.7, 22.725], [4.115, 1.16, 9.908], [3.271, 2.703, 16.206], [7.126, 0.209, 15.629], [2.922, 0.237, 15.728], [9.296, 0.361, 18.909], [7.432, 4.658, 17.021], [1.41, 0.219, 18.304], [7.01, 7.005, 20.956], [3.475, 7.19, 14.419], [9.108, 0.7, 14.809], [6.664, 9.312, 13.389], [5.019, 3.83, 12.539], [1.0, 3.606, 14.67], [2.06, 2.656, 19.101], [5.428, 1.439, 19.631], [9.83, 8.959, 16.393]]}, "run_times": ["melt and quench of 2 cells with the learned potential PET-MAD, 64 runs (160 atoms): 2,989 to 5,808 s each on 4 vCPUs (AMD EPYC, Intel Xeon).", "r²SCAN relaxation, 128 runs (160 atoms): 133 to 1,210 s each on 16 vCPUs (AMD EPYC, Intel Xeon).", "HSE06 single point, 4 runs (160 atoms): 426 to 1,100 s each on 16 vCPUs (AMD EPYC, Intel Xeon)."]}